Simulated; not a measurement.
{"formula": "AgMnSnS4", "space_group": "Imma", "property": "surface energy and band edges", "of": {"face": "(1 1 0)", "terminations": ["Ag, with S at 1.11 Å beneath it as cut", "S, with MnSnS2 at 0.17 Å beneath it as cut"]}, "method": {"name": "r²SCAN on a slab", "program": "dft"}, "notes": ["The cut breaks 3.5 Ag–S (2.47 to 2.52 Å), 3.5 Mn–S (2.41 Å) and 3.5 Sn–S (2.54 Å) bonds per nm², for the two new faces together.", "The slab's two sides differ, so its energy and stress are their means, and any pair of numbers is in the order of the terminations.", "The slab is bare and stoichiometric. A learned potential (PET-OMat) chose its cut.", "The values leave out spin–orbit coupling.", "The remaining notes are on the crystal's structure and ground state.", "r²SCAN can choose the wrong magnetic order, or give one to a crystal that really has none."], "caution": "Some of these results are doubtful; see the notes after them.", "structure": {"cell": {"a": 7.153, "b": 7.399, "c": 11.099}, "sites": [["Ag", "4e", 0, 0.25, 0.6473], ["Mn", "4c", 0.25, 0.25, 0.25], ["Sn", "4a", 0, 0, 0], ["S", "8h", 0, 0.0335, 0.2354], ["S", "8i", 0.244, 0.25, 0.0084]], "relaxed_in": "r²SCAN", "starting_structure": "a calculated one from the Alexandria database", "slab": {"atoms": 42, "thickness_A": 15.4, "surface_cell": {"a": 7.57, "b": 7.57, "gamma": 94.3}}}, "values": {"mean_surface_energy_J_per_m2": null, "ionisation_energy_eV": null, "electron_affinity_eV": null}, "ground_state": {"method": "r²SCAN", "program": "dft", "energy_above_hull_meV_per_atom": 0, "magnetic_order": "antiferromagnetic"}, "notes_on_the_results": {"notes": ["As cut, the slab seems to have an electric field inside, from a polar cut or from charge that passes between its sides, and it wasn't relaxed. Another termination of this face needn't have one. Such a field tilts a slab's levels, and makes its energy depend on its thickness. So its figures are unreliable, and none is given as a value.", "The remaining notes are on the crystal's structure and ground state.", "Calculated moments can open a gap as narrow as this crystal's in one that is really a metal, as r²SCAN's do in TaSe₂, though a real gap may also be wider."], "on_the_method": {"known_error": "None applies, since it gives no value."}}, "run_times": {"this_property": ["The learned potential PET-OMat, first guess at the structure, which DFT may not use (14 atoms): 11 s on 4 vCPUs (AMD EPYC).", "The learned potential PET-OMat, screening and relaxations of candidate slabs, 3 runs (at most 96 atoms): from 86 s (1 face) to 6.8 min (12 faces) on 16 vCPUs (AMD EPYC), summing to 9.8 min.", "r²SCAN single point, 31 runs (spin-polarised): from 17 s (14 atoms, 96 k-points) to 12 min (84 atoms, 32 k-points, cell with vacuum) on 16 vCPUs, summing to 78 min.", "r²SCAN relaxation in a fixed cell, 9 runs (spin-polarised, cell with vacuum): from 59 s (28 atoms, 12 k-points, 7 steps) to 6.1 min (42 atoms, 30 k-points, 7 steps) on 16 vCPUs (Intel Xeon), summing to 29 min.", "r²SCAN single point with band energies, 5 runs (spin-polarised): from 6 s (14 atoms, 4×4×4 k-mesh, bands at 1 k-point) to 8.1 min (42 atoms, 64 k-points, bands at 20 k-points, cell with vacuum) on 16 vCPUs, summing to 20 min.", "r²SCAN single point with band energies (14 atoms, 3×3×3 k-mesh, bands at 1 k-point, spin-polarised): 16 s on 4 vCPUs (Intel Xeon).", "HSE06 single point with band energies, 2 runs (14 atoms, 3×3×3 k-mesh, spin-polarised): 42 s (bands at 3 k-points) and 55 s (bands at 4 k-points) on 16 vCPUs (Intel Xeon).", "PBEsol+U single point, 2 runs (14 atoms, 2×2×2 k-mesh, spin-polarised): 7 s each on 4 vCPUs (AMD EPYC).", "PBEsol+U search for the lowest filling of the orbitals (14 atoms, 2×2×2 k-mesh, spin-polarised, light settings): 9 s on 4 vCPUs (AMD EPYC).", "HSE06 single point with band energies, 2 runs (14 atoms, 3×3×3 k-mesh, spin-polarised): 42 s (bands at 7 k-points) and 42 s (bands at 8 k-points) on 16 vCPUs (AMD EPYC).", "HSE06 single point, 4 runs (spin-polarised, cell with vacuum): from 2.8 min (28 atoms, 9 k-points) to 16 min (56 atoms, 6 k-points) on 16 vCPUs, summing to 32 min.", "Together these used 46 vCPU-hours.", "These runs were for 6 cuts of its faces together."]}}